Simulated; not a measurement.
{"formula": "CsGaVF6", "space_group": "P312", "property": "Bader charges", "method": {"name": "r²SCAN+U (U = 1 eV on V), with Bader's analysis of the density", "program": "our DFT code", "known_error": "In our tests on over 100 crystals, our DFT code's and VASP's mean charges of an element differed by 0.01 e in the median, and by about 0.3 e at most, in perchlorates, where our DFT code's match a calculation with all the electrons."}, "notes": ["A Bader charge is not an oxidation state: in a salt it's usually smaller, and in an alloy it also counts how the atoms share the space.", "Our own script averages the atoms' charges, and gives any maximum of the density on a bond between two like atoms of a non-metal or metalloid to those atoms.", "The remaining notes are on the crystal's structure and ground state.", "In our tests on five chlorides and bromides, the gap in r²SCAN with a U was up to 1.5 eV too narrow. We have tested no fluoride, whose gap may be several eV too narrow.", "r²SCAN+U can choose the wrong magnetic order, or give one to a crystal that really has none."], "caution": "The crystal's structure or ground state is in some doubt; see the notes after the results.", "structure": {"cell": {"a": 5.374, "c": 6.5}, "sites": [["Cs", "1a", 0, 0, 0], ["Ga", "1d", "1/3", "2/3", 0.5], ["V", "1f", "2/3", "1/3", 0.5], ["F", "6l", 0.0262, 0.3895, 0.3357]], "relaxed_in": "r²SCAN+U (U = 1 eV on V)", "starting_structure": "a calculated one from the Alexandria database"}, "values": {"mean_charges_e": {"Cs": 0.95, "Ga": 2.18, "V": 1.62, "F": -0.79}, "mean_basin_volumes_Å3": {"Cs": 36.9, "Ga": 6.5, "V": 11.0, "F": 15.8}}, "ground_state": {"method": "r²SCAN+U", "program": "our DFT code", "energy_above_hull_meV_per_atom": 32, "magnetic_order": "antiferromagnetic", "kind_of_order_is_decided_in_this_method": false}, "notes_on_the_results": {"notes": ["The basins leave out 8% of the cell, where the density is under 0.001 electrons per bohr³.", "The remaining notes are on the crystal's structure and ground state.", "The magnetic order is undecided, since the lowest states are too close to rank with confidence.", "The gap depends on the order: in r²SCAN+U and on the same k-points, another state, with a net moment of 3.0 μB per formula unit, has a gap that is 0.06 eV narrower."]}, "run_times": {"this_property": ["Our DFT code, r²SCAN+U single point with Bader charges (18 atoms, 162 k-points, spin-polarised): 81 s on 16 vCPUs (Intel Xeon)."]}}